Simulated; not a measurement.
{"formula": "C6H6AgNO3S", "space_group": "P2_1/c", "property": "point defect", "of": {"defect": "F on O's site", "site": ["O", "4e", 0.1067, 0.5046, 0.7608]}, "method": {"name": "HSE06 supercell at one k-point, with the atoms held where r²SCAN+rVV10 left them after a search in PBEsol, and corrected for its size", "program": "VASP 6.6.1, with our DFT code for the band gap and the permittivities, and pydefect 0.10.1 for the correction", "known_error": "Twenty donors' levels were 0.13 eV from measured ones on average, but the eight deeper than 0.1 eV were 0.3 off and the worst 1.2; it binds localised holes less deeply than our study in r²SCAN, by up to 2 eV in the widest gaps."}, "notes": ["Charges from +1 to −1 were calculated, in a supercell of 72 atoms whose images lie 8.8 Å apart. There, at one mean-value k-point, away from Γ, VASP relaxed 13 defect structures with PBEsol, and then, with r²SCAN+rVV10, the best at each charge that the defect held. A relaxation stops, often at its first step in the second functional, once it is predicted to gain under 4 meV more in the first or 8 meV in the second, and that gain is counted. One that runs out of steps may have up to 50 meV left. The size correction (after Kumagai and Oba) uses a static permittivity of 4.2 to 5.2 by axis. Of three sites it is on the one that is lowest at a charge of +1, by 0.01 and 0.03 eV in PBEsol. Its other charges were started only there, and on another site its levels may differ.", "Only the nearest neighbours are listed, so longer bonds may be left out.", "The remaining notes are on the crystal's structure and ground state.", "r²SCAN+rVV10 puts Cu's and Ag's filled d levels too high, so such a compound's gap is typically 0.6 to 1.1 eV too narrow, and can close."], "caution": "Some of these results are doubtful; see the notes after them.", "values": {"host_band_gap_eV": 4.22, "stable_charges": [1, -1], "transition_levels": [{"charges": "+1/-1", "above_valence_band_eV": 1.77, "below_conduction_band_eV": 2.46}]}, "structure": {"cell": {"a": 9.104, "b": 8.778, "c": 9.383, "beta": 100.9}, "sites": [["Ag", "4e", 0.0398, 0.2173, 0.1153], ["C", "4e", 0.3257, 0.093, 0.6258], ["C", "4e", 0.3716, 0.615, 0.7571], ["C", "4e", 0.3812, 0.0334, 0.7633], ["C", "4e", 0.4224, 0.1648, 0.5476], ["C", "4e", 0.4265, 0.676, 0.8941], ["C", "4e", 0.4674, 0.5433, 0.6793], ["O", "4e", 0.1067, 0.5046, 0.7608], ["O", "4e", 0.1247, 0.7263, 0.2069], ["O", "4e", 0.1652, 0.5822, 0.5285], ["N", "4e", 0.1712, 0.0803, 0.5673], ["H", "4e", 0.127, -0.0101, 0.613], ["H", "4e", 0.1519, 0.0657, 0.4573], ["H", "4e", 0.3053, 0.522, 0.3231], ["H", "4e", 0.3513, 0.7319, 0.9546], ["H", "4e", 0.3789, 0.2103, 0.4403], ["H", "4e", 0.4221, 0.4945, 0.5744], ["S", "4e", 0.1792, 0.6202, 0.6827]], "relaxed_in": "r²SCAN+rVV10", "starting_structure": "a measured one from the Crystallography Open Database"}, "ground_state": {"method": "r²SCAN+rVV10", "program": "our DFT code", "energy_above_hull_meV_per_atom": 235, "magnetic_order": "none"}, "notes_on_the_results": {"notes": ["VASP then ran HSE06 on three of the defect's structures and on the perfect cell, with the atoms held. Those are the states that were stable in r²SCAN or might become so, and the hybrid hasn't tested any other charge. The valence-band top is the perfect cell's highest level, moved by r²SCAN's step from its k-point to the true top, and the gap of 4.2 eV is HSE06's by our DFT code.", "As the Fermi level rises through the gap, the defect's charge goes from +1 to −1. (+1/−1) lies 1.77 eV above the valence-band top and 2.46 eV below the conduction-band bottom. It takes more than one electron at once (negative U), and there the charge 0 lies 0.41 eV higher.", "Counting from the valence-band top, the study from r²SCAN+rVV10's energies, in the same gap, has (+1/0) unsettled at 1.12 eV; (0/−1) at 2.10 eV. That study's energy at a charge of 0 isn't plain r²SCAN's, whose self-interaction tends to spread a carrier. The trapped hole's energy is taken from its orbital, as calculated in the same structure without that carrier.", "At a charge of +1, it has 1 S at 1.62 Å, where O had 1 S at 1.48 Å. At a charge of −1, it has 2 H at 1.44 to 1.75 Å, where O had 1 S at 1.48 Å (of which 1 S is now 2.76 Å away), and lies 1.2 Å off the site, and one H atom has moved 0.8 Å away from the defect's site.", "At a charge of 0, HSE06 leaves a force of 1.6 eV/Å, net of any in the perfect cell, on an atom of a localised state that misses being stable by 0.41 eV, so that state might gain up to some tenths of an eV by relaxing. With self-interaction taken out, the study in r²SCAN traps a hole 2.10 eV from the valence-band top, at a charge of 0. Methods can differ by half an eV or more on such a carrier, even on one structure.", "At a charge of +1 and −1 at least one starting structure didn't settle, or rearranged the whole cell, and is left out.", "HSE06 often makes so wide a gap too narrow, by a few tenths of an eV or, in the widest, by over 2 eV, so levels may lie further from one edge or both than is given, and one just inside the true gap may be missed."]}, "run_times": {"this_property": ["Our DFT code, r²SCAN single point, 2 runs (72 atoms): 11 s (18 k-points) and 20 s (60 k-points) on 16 vCPUs (AMD EPYC).", "Our DFT code, r²SCAN single point with band energies, 5 runs (72 atoms): from 12 s (24 k-points, bands at 4 k-points) to 28 s (18 k-points, bands at 47 k-points) on 16 vCPUs (AMD EPYC), summing to 1.8 min.", "Our DFT code, HSE06 single point with band energies (72 atoms, 8 k-points, bands at 1 k-point): 2.1 min on 32 vCPUs (Intel Xeon).", "Our DFT code, r²SCAN DFPT Γ-point phonons, permittivity and Born charges with their ground state (72 atoms, 18 k-points, further k-points of its own for the field's response): 3.9 min on 16 vCPUs (AMD EPYC).", "pydefect, finite-size charge corrections, 42 runs: 2 to 6 s each on 4 vCPUs, summing to 2.2 min.", "Its runs, timed or not, include those on the perfect crystal, and the semilocal search for the defect's structures."]}}